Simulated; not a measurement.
{"formula": "BaHf4Se8", "space_group": "R-3m", "property": "band gap", "method": {"name": "HSE06, without phonons or spin–orbit coupling", "program": "dft", "known_error": "In our tests HSE06 closed several narrow gaps, of up to 0.3 eV, and an optical one of 0.75 eV. A zero can also be false where the real crystal has a lower symmetry."}, "notes": ["The calculation keeps the crystal's symmetry, so it could miss a gap that needs orbitals or charges to order, or atoms to pair."], "structure": {"cell": {"a": 7.485, "c": 23.36}, "sites": [["Ba", "3a", 0, 0, 0], ["Hf", "3b", 0, 0, 0.5], ["Hf", "9d", 0.5, 0, 0.5], ["Se", "6c", 0, 0, 0.2341], ["Se", "18h", 0.164, 0.836, 0.568]], "relaxed_in": "r²SCAN+rVV10", "starting_structure": "a calculated one from the Alexandria database"}, "values": {"band_gap_eV": 0.0}, "ground_state": {"method": "r²SCAN+rVV10", "program": "dft", "energy_above_hull_meV_per_atom": 18, "band_gap_eV": 0.0, "band_gap_with_spin_orbit_eV": 0.0, "magnetic_order": "none"}, "run_times": {"this_property": ["HSE06 single point with band energies (13 atoms, 50 k-points, bands at 5 k-points): 4.4 min on 16 vCPUs (AMD EPYC)."]}}